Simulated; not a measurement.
{"formula": "CuSbS3", "space_group": "R-3", "property": "point defect", "of": {"defect": "Sb on Cu's site"}, "method": {"name": "HSE06 supercell at one k-point, with the atoms held where r²SCAN+rVV10 left them after a search in PBEsol, and corrected for its size", "program": "VASP 6.6.1, with our DFT code for the band gap and the permittivities, and pydefect 0.10.1 for the correction"}, "notes": ["Only the nearest neighbours are listed, so longer bonds may be left out.", "A shallow level's depth isn't the hybrid's own, since the model takes its mass and permittivity from the study in r²SCAN.", "The remaining notes are on the crystal's structure and ground state.", "r²SCAN+rVV10 puts Cu's and Ag's filled d levels too high, so such a compound's gap is typically 0.6 to 1.1 eV too narrow, and can close."], "caution": "Some of these results are doubtful; see the notes after them.", "values": {"host_band_gap_eV": 0.87, "stable_charges": [2, 1, 0], "further_charges_may_be_stable": true, "transition_levels": [{"charges": "+2/+1", "above_valence_band_eV": 0.83, "below_conduction_band_eV": 0.04, "kind": "shallow donor"}, {"charges": "+1/0", "above_valence_band_eV": 0.87, "below_conduction_band_eV": 0.0, "kind": "shallow donor"}]}, "structure": {"cell": {"a": 6.282, "c": 18.16}, "sites": [["Cu", "6c", 0, 0, 0.0752], ["Sb", "6c", 0, 0, 0.3345], ["S", "18f", 0.0033, 0.3522, 0.9168]], "relaxed_in": "r²SCAN+rVV10", "starting_structure": "a calculated one from the Alexandria database"}, "ground_state": {"method": "r²SCAN+rVV10", "program": "our DFT code", "energy_above_hull_meV_per_atom": 38, "magnetic_order": "none"}, "notes_on_the_results": {"notes": ["Charges from +4 to +2 were calculated, in a supercell of 60 atoms whose images lie 11.3 Å apart. There, at one mean-value k-point, away from Γ, VASP relaxed ten defect structures with PBEsol, and then, with r²SCAN+rVV10, the best at each charge that the defect held. A relaxation stops, often at its first step in the second functional, once it is predicted to gain under 4 meV more in the first or 8 meV in the second, and that gain is counted. One that runs out of steps may have up to 50 meV left. The size correction (after Kumagai and Oba) uses a static permittivity of 7.3 to 18.4 by axis, from our DFT code's perturbation theory with r²SCAN. That functional gives this crystal a direct gap of only 0.34 eV, so the permittivity is a rough one, from a coarse k-mesh that avoids the points of high symmetry.", "VASP then ran HSE06 on one of the defect's structures and on the perfect cell, with the atoms held. Those are the states that were stable in r²SCAN or might become so, and the hybrid hasn't tested any other charge. The valence-band top is the perfect cell's highest level, moved by r²SCAN's step from its k-point to the true top, and the gap of 0.9 eV is HSE06's by our DFT code. These values leave out spin–orbit coupling, which narrows the ground state's gap by 0.02 eV.", "As the Fermi level rises through the gap, the defect's charge goes from +2 to +1, then 0. (+2/+1) is shallow: no supercell had that charge, and a hydrogen-like model with a calculated band mass of 0.13 free-electron masses binds it by roughly 0.039 eV. (+1/0) is shallow: no supercell had that charge, and a hydrogen-like model with a calculated band mass of 0.13 free-electron masses binds it by under 0.01 eV. No negative state was found to be stable in the gap.", "Counting from the valence-band top, the study from r²SCAN+rVV10's energies, in the same gap, has (+2/+1) shallow, about 0.039 eV from the conduction-band bottom by a hydrogen-like model; (+1/0) shallow, under 0.01 eV from the conduction-band bottom by a hydrogen-like model.", "At a charge of +2, it has 6 S at 2.56 to 2.86 Å, where Cu had 3 S at 2.21 Å, and lies 1.2 Å off the site.", "No run was made at a charge of +1 and 0, so a deeper state there isn't ruled out. No run was made at a negative charge, since the search stops where PBEsol shows no level of the defect's own for more electrons, so such a state isn't ruled out."], "on_the_method": {"known_error": "This sort of defect wasn't checked systematically, but donors' levels deeper than 0.1 eV were 0.3 eV from measured ones on average, and anion vacancies' 0.5 eV."}}, "run_times": {"this_property": ["Our DFT code, r²SCAN single point, 2 runs (10 atoms): 8 s (4×4×4 k-mesh) and 12 s (200 k-points) on 4 vCPUs (AMD EPYC).", "Our DFT code, r²SCAN single point with band energies (10 atoms, 100 k-points, bands at 112 k-points): 9 s on 16 vCPUs (AMD EPYC).", "Our DFT code, r²SCAN single point with band energies (10 atoms, 100 k-points, bands at 13 k-points): 15 s on 4 vCPUs (AMD EPYC).", "Our DFT code, HSE06 single point with band energies (10 atoms, 81 k-points, bands at 2 k-points): 77 s on 16 vCPUs (AMD EPYC).", "Our DFT code, HSE06 single point (10 atoms, 81 k-points): 57 s on 16 vCPUs (AMD EPYC).", "Our DFT code, r²SCAN single point with band energies (10 atoms, 98 k-points, bands at 4 k-points): 6 s on 4 vCPUs (AMD EPYC).", "Our DFT code, r²SCAN DFPT permittivity and Born charges with their ground state (10 atoms, 50 k-points): 2.4 min on 16 vCPUs (AMD EPYC).", "Our DFT code, r²SCAN DFPT Γ-point phonons with their ground state (10 atoms, 50 k-points): 8.3 min on 16 vCPUs (AMD EPYC).", "pydefect, finite-size charge corrections, 12 runs: 2 to 3 s each on 4 vCPUs (AMD EPYC), summing to 28 s.", "Its runs, timed or not, include those on the perfect crystal, and the semilocal search for the defect's structures."]}}